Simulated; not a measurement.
{"formula": "Bi4SiSe7", "space_group": "P-3m1", "property": "Seebeck coefficient against doping and temperature", "of": {"carriers": "electrons"}, "method": {"name": "Boltzmann equation at a constant relaxation time, on HSE06's bands with spin–orbit coupling, as our own script fitted them to its levels and r²SCAN's", "program": "The DFT code and BoltzTraP2 26.3.1", "known_error": "In our tests on five undoped semimetals at 300 K, it had the wrong sign in two, and missed the measured coefficients by 8 to 79 μV/K, while it gave another, Fe₂VAl, a false gap of about 1 eV. In later tests with the DFT code on ScAs and WSi₂, whose bands overlap by over 1 eV, it had the right signs, and missed their small coefficients by up to 7 μV/K. In our tests on 16 doped crystals with gaps under 1 eV in r²SCAN, it missed 66 measured coefficients by 20 μV/K in the median, and nine in ten by under 70. Our checks add no k-points between the lines that a note describes, so a value can occasionally be off by several times what they show, above all where many bands cross near an edge, as in a supercell."}, "notes": ["The undoped values hang on the gap, and the coefficient above all on the assumption that electrons and holes have the same relaxation time. At 300 K they hold only for a perfect crystal, since a real one's defects can outnumber so few carriers.", "Each mass is that of one parabolic band with as many electrons and the same conductivity or Seebeck coefficient. Those are of the electrons alone, and count the undoped crystal's own among them.", "The values without an axis are for grains of all orientations side by side.", "While one sign of carrier conducts, the coefficient depends on how the relaxation time changes with energy, and not on its length. The second set of values has scattering in proportion to the density of states, which in doped crystals missed measurements by more, nearly always falling short, and sometimes had the wrong sign.", "Doping only moves the Fermi level in the static crystal's bands, which is crude at 10²¹ per cm³. Phonon drag and polarons are left out, and whether the crystal can be so doped or so heated isn't calculated.", "The remaining notes are on the crystal's structure and ground state.", "The ground state's two gaps alone don't show whether spin–orbit coupling has inverted the bands.", "Without spin–orbit coupling, the gap in r²SCAN+rVV10 of a compound of Pb, Bi or Po can be far wider than the real one, as it is in PbTe and Bi₂Te₃.", "With spin–orbit coupling a gap in r²SCAN+rVV10 is usually too narrow, unless the bands are inverted, so it needn't be nearer the real one than the gap without."], "caution": "Some of these results are doubtful; see the notes after them.", "structure": {"cell": {"a": 4.093, "c": 22.798}, "sites": [["Bi", "2d", "1/3", "2/3", 0.152], ["Bi", "2d", "1/3", "2/3", 0.4143], ["Si", "1a", 0, 0, 0], ["Se", "1b", 0, 0, 0.5], ["Se", "2c", 0, 0, 0.2214], ["Se", "2d", "1/3", "2/3", 0.655], ["Se", "2d", "1/3", "2/3", 0.9355]], "relaxed_in": "r²SCAN+rVV10", "starting_structure": "a calculated one from the Alexandria database"}, "values": {"net_doping_per_cm3": [1e+18, 1e+19, 1e+20, 1e+21], "seebeck_coefficient_microvolt_per_K": {"300 K": [-266, -113, -40, null], "600 K": [-171, -183, -83, null], "900 K": [-124, -147, -122, null]}, "seebeck_coefficient_with_scattering_by_density_of_states_microvolt_per_K": {"300 K": [-195, -53, 22, null], "600 K": [-185, -109, 2, null], "900 K": [-126, -110, -27, null]}, "seebeck_coefficient_by_axis_microvolt_per_K": {"a": {"300 K": [-269, -117, -41, null], "600 K": [-187, -189, -85, null], "900 K": [-139, -158, -123, null]}, "c": {"300 K": [-234, -60, -15, null], "600 K": [null, -99, -40, null], "900 K": [null, null, -93, null]}}, "conductivity_over_relaxation_time_1e18_per_ohm_m_s": {"300 K": [0.17, 1.5, 7.5, null], "600 K": [0.47, 1.3, 7.0, null], "900 K": [1.7, 2.0, 6.6, null]}, "conductivity_over_relaxation_time_by_axis_1e18_per_ohm_m_s": {"a": {"300 K": [0.23, 2.0, 11, null], "600 K": [0.65, 1.8, 10, null], "900 K": [2.3, 2.8, 9.5, null]}, "c": {"300 K": [0.055, 0.35, 0.71, null], "600 K": [0.12, 0.24, 0.61, null], "900 K": [0.33, 0.34, 0.59, null]}}, "undoped_seebeck_coefficient_microvolt_per_K": {"300 K": -193, "600 K": -145, "900 K": -120}, "undoped_seebeck_coefficient_with_scattering_by_density_of_states_microvolt_per_K": {"300 K": -345, "600 K": -194, "900 K": -128}, "undoped_seebeck_coefficient_by_axis_microvolt_per_K": {"a": {"300 K": -222, "600 K": -165, "900 K": -136}, "c": {"300 K": -4, "600 K": null, "900 K": null}}, "undoped_conductivity_over_relaxation_time_1e18_per_ohm_m_s": {"300 K": 0.011, "600 K": 0.42, "900 K": 1.6}, "undoped_conductivity_over_relaxation_time_by_axis_1e18_per_ohm_m_s": {"a": {"300 K": 0.015, "600 K": 0.57, "900 K": 2.3}, "c": {"300 K": 0.0045, "600 K": 0.12, "900 K": 0.33}}, "undoped_carriers_of_each_sign_per_cm3": {"300 K": 4.7e+16, "600 K": 2.7e+18, "900 K": 1.5e+19}, "fermi_level_above_the_conduction_band_bottom_eV": {"300 K": [-0.01, 0.08, 0.27, null], "600 K": [-0.03, 0.05, 0.25, null], "900 K": [0.02, 0.04, 0.22, null]}, "conductivity_mass_in_electron_masses": {"300 K": [0.16, 0.19, 0.38, null], "600 K": [0.22, 0.24, 0.4, null], "900 K": [0.31, 0.32, 0.44, null]}, "seebeck_mass_in_electron_masses": {"300 K": [0.17, 0.19, 0.29, null], "600 K": [0.21, 0.22, 0.31, null], "900 K": [0.26, 0.27, 0.34, null]}, "highest_power_factor_over_relaxation_time_1e10_W_per_m_K2_s": {"300 K": 1.9, "600 K": 5.0, "900 K": 12}, "doping_at_that_power_factor_per_cm3": {"300 K": 8e+18, "600 K": 3e+19, "900 K": 5e+20}, "seebeck_coefficient_at_that_power_factor_microvolt_per_K": {"300 K": -125, "600 K": -123, "900 K": -76}, "with_a_coefficient_of_at_least_100_microvolt_per_K": {"highest_power_factor_over_relaxation_time_1e10_W_per_m_K2_s": {"900 K": 10}, "doping_at_that_power_factor_per_cm3": {"900 K": 2e+20}, "seebeck_coefficient_at_that_power_factor_microvolt_per_K": {"900 K": -101}}, "gap_of_these_bands_eV": 0.22}, "ground_state": {"method": "r²SCAN+rVV10", "program": "dft", "energy_above_hull_meV_per_atom": 112, "magnetic_order": "none"}, "notes_on_the_results": {"notes": ["The bands are r²SCAN's, corrected by a fit to HSE06's own levels at 34 k-points. Near the edges the fit misses a point that is left out of it by about 4 meV, on average.", "The bands have a gap of 0.22 eV, against a gap of 0.12 eV in r²SCAN with spin–orbit coupling. HSE06 was made self-consistent on a thin k-mesh, which can widen a narrow gap by about 0.05 eV.", "The sums count the calculated bands' states within 1.2 eV of the band edges, with BoltzTraP2's limit on the Fermi function's argument (fd._FD_XMAX) set to 60. For the second set, our script finds the mean squared velocity at each energy in bins of 0.005 meV, on up to eight randomly shifted k-meshes.", "BoltzTraP2 interpolated the bands from 737 k-points that symmetry leaves distinct, and misses further points near the edges by about 1 meV. The crystal's lattice planes lie up to 22.8 Å apart, so each k-point near a band edge was put on a line of 16 across the zone, at right angles to those planes. As a check, the sums were repeated with lines of half as many, and with a Fourier series that is smoother from one line to the next, and on a coarser mesh of the interpolated bands, each time with other random shifts. That changes the given tables of Seebeck coefficients and conductivities by 4% or less, with a coefficient's size taken as at least 86 μV/K and at most 500. Any that it changes by over 5%, or doesn't give, is null, as is an axis's coefficient wherever its conductivity is. So is any mass or power factor that rests on one, or itself changes by over 10%, or whose best doping isn't settled.", "The undoped crystal's own electrons and holes change the coefficient by 10 μV/K or more up to 10¹⁹ per cm³ at 600 K and up to 10¹⁹ at 900 K, and the second set's often at heavier doping and lower temperature too. Those values hang on the gap, and on giving electrons and holes the same relaxation time.", "A Seebeck coefficient is also null where the Fermi level would lie over 0.5 eV beyond the gap, which wasn't calculated.", "The highest power factor is sought among the dopings of 10¹⁷ to 10²¹ per cm³ that give the coefficient the carriers' own sign, and leave the Fermi level within 0.5 eV of the gap. At 900 K it is still rising at one of those limits. At 900 K its coefficient is under 100 μV/K in size, so the carriers' own conduction of heat would leave a poor thermoelectric."]}, "run_times": {"this_property": ["r²SCAN single point, 2 runs (12 atoms): 6 s (36 k-points) and 10 s (144 k-points) on 4 vCPUs (AMD EPYC).", "r²SCAN single point with band energies (12 atoms, 144 k-points, bands at 72 k-points): 12 s on 16 vCPUs (AMD EPYC).", "r²SCAN single point with band energies, 2 runs (12 atoms, 144 k-points): 12 s (bands at 12 k-points) and 13 s (bands at 20 k-points) on 4 vCPUs (AMD EPYC).", "r²SCAN+SOC single point with band energies, 7 runs (12 atoms, 98 k-points): from 14 s (bands at 3 k-points) to 37 s (bands at 43 k-points) on 16 vCPUs (AMD EPYC), summing to 2.6 min.", "Gaussian-process model of a hybrid's correction to the bands, 3 runs: 1 s each on 4 vCPUs (AMD EPYC), summing to 3 s.", "HSE06+SOC single point with band energies, 4 runs (12 atoms, 16 k-points, light settings): from 89 s to 1.8 min (both of those: bands at 6 k-points) on 32 vCPUs (AMD EPYC), summing to 6.8 min.", "r²SCAN+SOC single point with band energies, 8 runs (12 atoms, 98 k-points): from 37 s to 3.1 min (both of those: bands at 81 k-points) on 16 vCPUs (Intel Xeon), summing to 13 min.", "BoltzTraP2, band interpolation and Boltzmann transport, 4 runs (12 atoms, 9 bands): from 23 s (373 irreducible k-points) to 52 s (737 irreducible k-points) on 4 vCPUs (AMD EPYC), summing to 2.6 min.", "Together these used 8.2 vCPU-hours."]}}